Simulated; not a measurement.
{"formula": "BaAs2", "space_group": "Pc", "property": "point defect", "of": {"defect": "Ge on As's site", "site": ["As", "2a", 0.1051, 0.4885, 0.2394]}, "method": {"name": "r²SCAN+rVV10 supercell at one k-point, searched from several starting structures in PBEsol, corrected for its size, and set against HSE06's band edges", "program": "VASP 6.6.1, with our DFT code for the band edges and the permittivity, and pydefect 0.10.1 for the correction", "known_error": "Twenty-four acceptors' levels were 0.26 eV from measured ones on average, and mostly too deep; formation energies were 0.5 eV off for Schottky and Frenkel pairs, nearly all in halides, and a like calculation of neutral oxygen vacancies was 0.8 eV off."}, "notes": ["Only the nearest neighbours are listed, so longer bonds may be left out."], "caution": "Some of these results are doubtful; see the notes after them.", "structure": {"cell": {"a": 6.58, "b": 12.606, "c": 8.099, "beta": 127.96}, "sites": [["Ba", "2a", 0, 0.0771, 0], ["Ba", "2a", 0.2791, 0.2741, 0.5697], ["Ba", "2a", 0.5516, 0.4163, 0.2027], ["As", "2a", 0.1051, 0.4885, 0.2394], ["As", "2a", 0.4305, 0.0777, 0.9055], ["As", "2a", 0.5727, 0.1083, 0.4622], ["As", "2a", 0.7189, 0.155, 0.2526], ["As", "2a", 0.8529, 0.3439, 1.0026], ["As", "2a", 0.898, 0.3467, 0.7138]], "relaxed_in": "r²SCAN+rVV10", "starting_structure": "a measured one from the Crystallography Open Database"}, "values": {"host_band_gap_eV": 0.82, "stable_charges": [0, -1], "transition_levels": [{"charges": "0/-1", "above_valence_band_eV": 0.03, "below_conduction_band_eV": 0.79, "kind": "shallow acceptor"}], "formation_energy_with_fermi_level_at_valence_band_top_eV": {"+1": 1.15, "0": 1.12, "-1": 1.16}, "formation_energy_with_fermi_level_in_mid_gap_eV": 0.74, "growth_for_these_energies": {"favours_the_defect": "most", "chemical_potentials_from_elements_at_0_K_eV": {"Ge": -0.1, "As": -0.22}, "in_equilibrium_with": ["solid Ba₃As₄ (structure by analogy)", "solid BaGe₂As₂ from the Materials Project"]}}, "ground_state": {"method": "r²SCAN+rVV10", "program": "our DFT code", "energy_above_hull_meV_per_atom": 0, "magnetic_order": "none"}, "notes_on_the_results": {"notes": ["Charges from +3 to −1 were calculated, in a supercell of 54 atoms whose images lie 10.4 Å apart. There, at one mean-value k-point, away from Γ, VASP relaxed 19 defect structures with PBEsol, and then, with r²SCAN+rVV10, the best at each charge that the defect held. A relaxation stops, often at its first step in the second functional, once it is predicted to gain under 4 meV more in the first or 8 meV in the second, and that gain is counted. One that runs out of steps may have up to 50 meV left. The size correction (after Kumagai and Oba) uses a static permittivity of 16 to 22 by axis. Of three sites it is on the one that is lowest at a charge of −1, by 0.02 and 0.21 eV in PBEsol. Its other charges were started only there, and on another site its levels may differ. Of the six sites that As has, only three were calculated.", "Aligned by the mean electrostatic potential, HSE06's valence-band top lies 0.19 eV below r²SCAN+rVV10's, and its conduction-band bottom 0.13 eV above r²SCAN+rVV10's, whose gap is 0.50 eV with the supercell's settings. Unless it is said below, a deep level stays put while those edges move, so its depth changes by that edge's shift.", "The level (0/−1) is shallow: no deeper state of its hole was found by a search that began in PBEsol, and a hydrogen-like model with a calculated band mass of 0.95 free-electron masses binds it by roughly 0.034 eV. No positive state was found to be stable in the gap (though +1 misses by only 0.03 eV).", "At a charge of −1, it has 2 As at 2.42 to 2.46 Å, where As had 2 As at 2.42 Å.", "At a charge of +1 it or the atoms near it can rearrange, but the best such structure that was found misses being stable by 0.03 eV where it comes nearest: it has 3 As at 2.49 to 2.63 Å, where As had 2 As at 2.42 Å, and lies 0.5 Å off the site, and 2 As atoms have moved 1.1 Å off their sites.", "With the Fermi level at the valence-band top, the formation energy is 1.48 eV at a charge of +3 and 1.26 eV at +2. By these runs those charges are never stable, and in a larger cell the defect may not keep them.", "The remaining notes are on the crystal's structure and ground state.", "At its size, the gap in r²SCAN+rVV10 is typically 20 to 40% too narrow, by our tests, and can be under half the real one."]}, "run_times": {"this_property": ["Our DFT code, r²SCAN single point (18 atoms, 18 k-points): 29 s on 4 vCPUs (AMD EPYC).", "Our DFT code, r²SCAN single point (18 atoms, 80 k-points): 26 s on 16 vCPUs (AMD EPYC).", "Our DFT code, r²SCAN single point with band energies, 2 runs (18 atoms, 48 k-points): 47 s (bands at 21 k-points) and 56 s (bands at 108 k-points) on 16 vCPUs (AMD EPYC).", "Our DFT code, r²SCAN single point with band energies (18 atoms, 40 k-points, bands at 4 k-points): 43 s on 4 vCPUs (AMD EPYC).", "Our DFT code, HSE06 single point with band energies (18 atoms, 32 k-points, bands at 5 k-points): 5.3 min on 32 vCPUs (AMD EPYC).", "Our DFT code, r²SCAN DFPT Γ-point phonons, permittivity and Born charges with their ground state (18 atoms, 80 k-points, 196-point k-mesh for the density and further k-points of its own for the field's response): 11 min on 16 vCPUs (AMD EPYC).", "pydefect, finite-size charge corrections, 20 runs: 2 to 3 s each on 4 vCPUs (AMD EPYC), summing to 47 s.", "Its runs, timed or not, include those on the perfect crystal, and any on an element, but not those behind its hull of competing phases."]}}